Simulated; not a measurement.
{"formula": "C28H26Mn2N4O10", "space_group": "P-1", "property": "electric field gradients and quadrupole couplings", "method": {"name": "r²SCAN+rVV10", "program": "dft", "known_error": "In our tests on 74 crystals, none a known magnet or with a U, 83 quadrupole couplings lay typically 10% from the measured ones, but small ones can be far off, and in four salts with nearly degenerate d orbitals Fe's Mössbauer splittings were mostly 1.6 to 3 times too large."}, "notes": ["The gradients are for atoms at rest. Vzz is the tensor's principal value of largest size. A coupling is the size of eQVzz/h, for the isotope's tabulated quadrupole moment Q (Stone, IAEA, INDC(NDS)-0833, 2021). A site's number counts its element's sites in the structure's order.", "The gradients are those of the magnetic state, whose order, uneven filling of the orbitals or slight distortion can give a site a gradient or an asymmetry that the structure's symmetry forbids. Where it makes a site's atoms differ, the largest is given. An NQR line leaves out the hyperfine field of that order, which would split it.", "Our tests had no ²H, and no ¹⁴N in a molecule. Where water or a CH₃, NH₃ or NH₄ group turns, a measured coupling is an average, and can be far smaller.", "The remaining notes are on the crystal's structure and ground state.", "Without a U, the gap in r²SCAN+rVV10 of a compound with moments on an open d shell can be several times too narrow.", "r²SCAN+rVV10 can choose the wrong magnetic order, or give one to a crystal that really has none."], "caution": "Some of these results are doubtful; see the notes after them.", "structure": {"cell": {"a": 7.525, "b": 9.782, "c": 10.409, "alpha": 77.48, "beta": 67.97, "gamma": 67.88}, "sites": [["N", "2i", 0.1022, 0.0763, 0.1817], ["N", "2i", 0.3926, 0.8396, 0.0638], ["H", "2i", 0.0795, 0.8169, 0.6404], ["H", "2i", 0.167, 0.5847, 0.025], ["H", "2i", 0.1004, 0.206, 0.8543], ["H", "2i", 0.1364, 0.4902, 0.6725], ["H", "2i", 0.1565, 0.3711, 0.4172], ["H", "2i", 0.1613, 0.0825, 0.4812], ["H", "2i", 0.265, 0.5933, 0.7641], ["H", "2i", 0.3081, 0.5081, 0.5052], ["H", "2i", 0.2925, 0.4149, 0.1644], ["H", "2i", 0.314, 0.0221, 0.7653], ["H", "2i", 0.38, 0.9517, 0.4539], ["H", "2i", 0.4337, 0.2091, 0.3266], ["H", "2i", 0.4127, 0.369, 0.9109], ["Mn", "2i", 0.2645, 0.8682, 0.2862], ["C", "2i", 0.0484, 0.6706, 0.3841], ["C", "2i", 0.0431, 0.8079, 0.7525], ["C", "2i", 0.091, 0.6779, 0.9655], ["C", "2i", 0.0743, 0.4236, 0.5145], ["C", "2i", 0.0603, 0.2031, 0.9657], ["C", "2i", 0.1445, 0.683, 0.822], ["C", "2i", 0.1542, 0.0809, 0.0425], ["C", "2i", 0.2216, 0.4371, 0.5754], ["C", "2i", 0.313, 0.9484, 0.9772], ["C", "2i", 0.3732, 0.2896, 0.6047], ["C", "2i", 0.3756, 0.934, 0.8355], ["C", "2i", 0.4017, 0.3102, 0.1265], ["C", "2i", 0.4809, 0.197, 0.2165], ["C", "2i", 0.4686, 0.2863, 0.987], ["O", "2i", 0.0502, 0.7815, 0.431], ["O", "2i", 0.1468, 0.6372, 0.2632], ["O", "2i", 0.2472, 0.9892, 0.4387], ["O", "2i", 0.389, 0.1772, 0.5564], ["O", "2i", 0.4755, 0.2912, 0.6776]], "relaxed_in": "r²SCAN+rVV10", "starting_structure": "a measured one from the Crystallography Open Database"}, "values": {"sites": {"N1": {"Vzz_1e21_V_per_m2": -7.58, "asymmetry": 0.13, "isotope": "14N", "quadrupole_coupling_size_MHz": 3.75, "highest_NQR_line_MHz": 2.93}, "N2": {"Vzz_1e21_V_per_m2": -7.41, "asymmetry": 0.1, "isotope": "14N", "quadrupole_coupling_size_MHz": 3.66, "highest_NQR_line_MHz": 2.84}, "H1": {"Vzz_1e21_V_per_m2": 2.68, "asymmetry": 0.09, "isotope": "2H", "quadrupole_coupling_size_MHz": 0.185, "highest_NQR_line_MHz": 0.143}, "H2": {"Vzz_1e21_V_per_m2": 2.91, "asymmetry": 0.04, "isotope": "2H", "quadrupole_coupling_size_MHz": 0.201, "highest_NQR_line_MHz": 0.152}, "H3": {"Vzz_1e21_V_per_m2": 2.9, "asymmetry": 0.06, "isotope": "2H", "quadrupole_coupling_size_MHz": 0.2, "highest_NQR_line_MHz": 0.153}, "H4": {"Vzz_1e21_V_per_m2": 2.76, "asymmetry": 0.04, "isotope": "2H", "quadrupole_coupling_size_MHz": 0.191, "highest_NQR_line_MHz": 0.145}, "H5": {"Vzz_1e21_V_per_m2": 2.77, "asymmetry": 0.01, "isotope": "2H", "quadrupole_coupling_size_MHz": 0.191, "highest_NQR_line_MHz": 0.144}, "H6": {"Vzz_1e21_V_per_m2": 3.36, "asymmetry": 0.11, "isotope": "2H", "quadrupole_coupling_size_MHz": 0.232, "highest_NQR_line_MHz": 0.18}, "H7": {"Vzz_1e21_V_per_m2": 2.82, "asymmetry": 0.06, "isotope": "2H", "quadrupole_coupling_size_MHz": 0.195, "highest_NQR_line_MHz": 0.149}, "H8": {"Vzz_1e21_V_per_m2": 2.66, "asymmetry": 0.05, "isotope": "2H", "quadrupole_coupling_size_MHz": 0.184, "highest_NQR_line_MHz": 0.14}, "H9": {"Vzz_1e21_V_per_m2": 2.69, "asymmetry": 0.08, "isotope": "2H", "quadrupole_coupling_size_MHz": 0.186, "highest_NQR_line_MHz": 0.143}, "H10": {"Vzz_1e21_V_per_m2": 2.8, "asymmetry": 0.07, "isotope": "2H", "quadrupole_coupling_size_MHz": 0.194, "highest_NQR_line_MHz": 0.149}, "H11": {"Vzz_1e21_V_per_m2": 3.14, "asymmetry": 0.12, "isotope": "2H", "quadrupole_coupling_size_MHz": 0.217, "highest_NQR_line_MHz": 0.169}, "H12": {"Vzz_1e21_V_per_m2": 2.68, "asymmetry": 0.05, "isotope": "2H", "quadrupole_coupling_size_MHz": 0.185, "highest_NQR_line_MHz": 0.141}, "H13": {"Vzz_1e21_V_per_m2": 2.8, "asymmetry": 0.08, "isotope": "2H", "quadrupole_coupling_size_MHz": 0.194, "highest_NQR_line_MHz": 0.149}, "Mn": {"Vzz_1e21_V_per_m2": 4.8, "asymmetry": 0.6, "Vzz_axis": "at 44° to its shortest bond (to O)", "isotope": "55Mn", "quadrupole_coupling_size_MHz": 38.3, "highest_NQR_line_MHz": 10.8}, "C1": {"Vzz_1e21_V_per_m2": 4.02, "asymmetry": 0.48}, "C2": {"Vzz_1e21_V_per_m2": 3.34, "asymmetry": 0.82}, "C3": {"Vzz_1e21_V_per_m2": 3.94, "asymmetry": 0.04}, "C4": {"Vzz_1e21_V_per_m2": -0.72, "asymmetry": 0.44}, "C5": {"Vzz_1e21_V_per_m2": 3.14, "asymmetry": 0.13}, "C6": {"Vzz_1e21_V_per_m2": 3.07, "asymmetry": 0.08}, "C7": {"Vzz_1e21_V_per_m2": 2.5, "asymmetry": 0.78}, "C8": {"Vzz_1e21_V_per_m2": 0.57, "asymmetry": 0.75}, "C9": {"Vzz_1e21_V_per_m2": 2.44, "asymmetry": 0.81}, "C10": {"Vzz_1e21_V_per_m2": 3.95, "asymmetry": 0.4}, "C11": {"Vzz_1e21_V_per_m2": 3.08, "asymmetry": 0.16}, "C12": {"Vzz_1e21_V_per_m2": 3.19, "asymmetry": 0.08}, "C13": {"Vzz_1e21_V_per_m2": 4.22, "asymmetry": 0.08}, "C14": {"Vzz_1e21_V_per_m2": 3.15, "asymmetry": 0.79}, "O1": {"Vzz_1e21_V_per_m2": 10.1, "asymmetry": 0.93, "isotope": "17O", "quadrupole_coupling_size_MHz": 6.28, "highest_NQR_line_MHz": 1.68}, "O2": {"Vzz_1e21_V_per_m2": -13.1, "asymmetry": 0.26, "isotope": "17O", "quadrupole_coupling_size_MHz": 8.09, "highest_NQR_line_MHz": 2.4}, "O3": {"Vzz_1e21_V_per_m2": -13.3, "asymmetry": 0.71, "isotope": "17O", "quadrupole_coupling_size_MHz": 8.25, "highest_NQR_line_MHz": 2.29}, "O4": {"Vzz_1e21_V_per_m2": -13.4, "asymmetry": 0.38, "isotope": "17O", "quadrupole_coupling_size_MHz": 8.31, "highest_NQR_line_MHz": 2.43}, "O5": {"Vzz_1e21_V_per_m2": -11.6, "asymmetry": 0.84, "isotope": "17O", "quadrupole_coupling_size_MHz": 7.16, "highest_NQR_line_MHz": 1.94}}}, "ground_state": {"method": "r²SCAN+rVV10", "program": "dft", "energy_above_hull_meV_per_atom": 168, "magnetic_order": "ferromagnetic", "kind_of_order_is_decided_in_this_method": false}, "notes_on_the_results": {"notes": ["By Löwdin's projections, Mn's d orbitals hold 5.22 electrons, and dxy + dx²−y² − (dxz + dyz)/2 − dz² is +0.04, with z along the axis of Vzz. These counts move charge from anions to cations, so they compare only between sites with like neighbours, and to about 0.03 electron. A positive imbalance makes Vzz more positive, but uneven p orbitals, which aren't counted, often outweigh it.", "Where the asymmetry is near 1, Vzz's sign and axis say little.", "The remaining notes are on the crystal's structure and ground state.", "The magnetic order is undecided, since the lowest states are too close to rank with confidence."]}, "run_times": {"this_property": ["r²SCAN+rVV10 single point with electric field gradients (70 atoms, 80 k-points, spin-polarised): 2.9 min on 16 vCPUs (AMD EPYC).", "r²SCAN+rVV10 single point (70 atoms, 80 k-points, spin-polarised): 3.0 min on 16 vCPUs (AMD EPYC).", "Together these used 95 vCPU-minutes."]}}